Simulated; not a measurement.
{"formula": "BaLaSe2", "space_group": "P6_3/mmc", "property": "Bader charges", "method": {"name": "r²SCAN+rVV10, with Bader's analysis of the density", "program": "our DFT code", "known_error": "In our tests on over 100 crystals, our DFT code's and VASP's mean charges of an element differed by 0.01 e in the median, and by about 0.3 e at most, in perchlorates, where our DFT code's match a calculation with all the electrons."}, "notes": ["A Bader charge is not an oxidation state: in a salt it's usually smaller, and in an alloy it also counts how the atoms share the space.", "Our own script averages the atoms' charges, and gives any maximum of the density on a bond between two like atoms of a non-metal or metalloid to those atoms.", "Electrons between the atoms, as in an electride, count as an atom's unless the density has a maximum there."], "caution": "The crystal's structure or ground state is in some doubt; see the notes after the results.", "structure": {"cell": {"a": 4.387, "c": 15.082}, "sites": [["Ba", "2c", "1/3", "2/3", 0.25], ["La", "2a", 0, 0, 0], ["Se", "4f", "1/3", "2/3", 0.6134]], "relaxed_in": "r²SCAN+rVV10", "starting_structure": "a calculated one from the Alexandria database"}, "values": {"mean_charges_e": {"Ba": 1.27, "La": 1.66, "Se": -1.47}, "mean_basin_volumes_Å3": {"Ba": 29.2, "La": 23.6, "Se": 36.4}}, "ground_state": {"method": "r²SCAN+rVV10", "program": "our DFT code", "energy_above_hull_meV_per_atom": 50, "magnetic_order": "none"}, "notes_on_the_results": {"notes": ["The remaining notes are on the crystal's structure and ground state.", "Another structure of this formula, one from Alexandria in space group R-3m, lies 22 meV per atom below the crystal."]}, "run_times": {"this_property": ["Our DFT code, r²SCAN+rVV10 single point with Bader charges (8 atoms, 484 k-points): 40 s on 4 vCPUs (Intel Xeon)."]}}